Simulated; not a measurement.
{"formula": "Ru3S8", "space_group": "R-3", "property": "relaxed structure and formation energy", "method": {"name": "r²SCAN", "program": "dft", "known_error": "On compounds other than oxides and halides in our tests, it missed measured formation enthalpies by 0.06 eV per atom and volumes by 1.6% on average. Its competing phases and elements may have used any of our builds. Put on one zero, their energies agreed within 0.13 meV per atom in nine of ten, but about one magnetic run in fifty ended in another state."}, "notes": ["A learned potential took the relaxation's first steps, and DFT finished it. No distortion of lower symmetry was looked for, except any that an order of spins or orbitals brings, so the crystal may be unstable against one.", "The hull is built from a list of measured and predicted phases of these elements, in the same method. Most of those were relaxed by a learned potential and then loosely by DFT, which in a few left the potential's cell as it was.", "In our tests the cohesive energies of 22 transition metals missed by 0.4 eV per atom on average, and a compound carries its elements' errors in proportion.", "The states at the Fermi level are averaged over about 0.1 eV.", "A label such as S1 counts that element's sites, in the structure's order.", "The formation energy is relative to hcp Ru and orthorhombic S₈.", "Our list of phases has no other structure of this formula, so none was compared."], "values": {"formation_energy_eV_per_atom": -0.492, "energy_above_hull_meV_per_atom": 84, "cohesive_energy_eV_per_atom": 4.36, "band_gap_eV": 0.0, "states_at_fermi_level_per_eV_per_atom": 0.5, "unenhanced_sommerfeld_coefficient_mJ_per_K2_per_mol_of_atoms": 1.17, "density_g_per_cm3": 5.08, "volume_Å3_per_atom": 16.62, "magnetic_order": "none", "list_of_orders": [{"order": "parallel spins", "energy_meV_per_magnetic_atom": -0.9}, {"order": "no moments", "energy_meV_per_magnetic_atom": 0}], "dimensions_of_bonding": 3, "is_polar": false, "nearest_neighbours_Å": {"S–S": 2.08, "Ru–S": 2.34}, "neighbours": {"Ru": "6 S (2 at 2.34, 2 at 2.35 and 2 at 2.39 Å) [RuS₆ octahedron, angles 86 to 94°]", "S1": "1 S at 2.19 Å and 3 Ru at 2.39 Å", "S2": "1 S at 2.08 Å and 2 Ru at 2.34 and 2.35 Å"}, "shortest_distances_of_other_pairs_Å": {"Ru–Ru": 3.99}, "lowest_mixture_of_other_formulas": [{"formula": "RuS2", "space_group": "Pa-3", "share_of_atoms": 0.818, "formation_energy_eV_per_atom": -0.703, "structure_is_from": "the Materials Project"}, {"formula": "S", "share_of_atoms": 0.182}], "energy_above_that_mixture_meV_per_atom": 84}, "structure": {"cell": {"a": 8.078, "c": 9.709}, "sites": [["Ru", "9d", 0.5, 0, 0.5], ["S", "6c", 0, 0, 0.1127], ["S", "18f", 0.0253, 0.2742, 0.3652]], "relaxed_in": "r²SCAN", "before_relaxation": {"source": "a calculated one from the Alexandria database", "space_group": "R-3", "cell": {"a": 8.108, "c": 9.767}, "sites": [["Ru", "9d", 0.5, 0, 0.5], ["S", "6c", 0, 0, 0.1133], ["S", "18f", 0.025, 0.274, 0.3654]]}}, "notes_on_the_results": {"notes": ["Through its 6 S, Ru shares corners with 8 Ru (Ru–S–Ru 115 to 117°).", "This is the lowest state found from seven collinear starts. The list's distances and energies, per Ru, are from rougher runs with fewer k-points, on the structure relaxed from parallel spins. With the two compared states relaxed and with the full k-points, the lowest of them loses its moments."]}, "run_times": {"relaxation_and_ground_state": ["The learned potential PET-MAD, first guess at the structure, which DFT may not use (11 atoms): 12 s on 4 vCPUs (AMD EPYC).", "r²SCAN single point, 6 runs (11 atoms): from 7 s (196 k-points, light settings) to 13 s (196 k-points, spin-polarised, light settings) on 4 vCPUs (AMD EPYC), summing to 60 s.", "r²SCAN single point, 7 runs: from 6 s (11 atoms, 500 k-points) to 23 s (22 atoms, 108 k-points, spin-polarised, light settings) on 16 vCPUs (AMD EPYC), summing to 1.7 min.", "r²SCAN relaxation, 2 runs (11 atoms, 250 k-points, spin-polarised, 5 steps): 15 to 17 s each on 16 vCPUs (AMD EPYC).", "r²SCAN single point with band energies (11 atoms, 250 k-points, bands at 200 k-points): 8 s on 16 vCPUs (AMD EPYC).", "Together these used 43 vCPU-minutes."]}}